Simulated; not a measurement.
{"formula": "Cs2KGdCl6", "space_group": "Fm-3m", "property": "electric field gradients and quadrupole couplings", "method": {"name": "r²SCAN+rVV10", "program": "dft", "known_error": "In our tests on 74 crystals, none a known magnet or with a U, 83 quadrupole couplings lay typically 10% from the measured ones, but small ones can be far off, and in four salts with nearly degenerate d orbitals Fe's Mössbauer splittings were mostly 1.6 to 3 times too large."}, "notes": ["The gradients are for atoms at rest. Vzz is the tensor's principal value of largest size. A coupling is the size of eQVzz/h, for the isotope's tabulated quadrupole moment Q (Stone, IAEA, INDC(NDS)-0833, 2021).", "Spin–orbit coupling is left out, which can move the gradients at and beside Gd. In our tests it moved some heavy elements' by next to nothing, and Bi's in Bi₂Se₃ by over half.", "The gradients are those of the magnetic state, whose order, uneven filling of the orbitals or slight distortion can give a site a gradient or an asymmetry that the structure's symmetry forbids. Where it makes a site's atoms differ, the largest is given. An NQR line leaves out the hyperfine field of that order, which would split it.", "The remaining notes are on the crystal's structure and ground state.", "The gap of a halide in r²SCAN+rVV10 is typically 25 to 35% too narrow, by our tests.", "r²SCAN+rVV10 can choose the wrong magnetic order, or give one to a crystal that really has none."], "caution": "The crystal's structure or ground state is in some doubt; see the notes after the results.", "values": {"sites": {"Cs": {"Vzz_1e21_V_per_m2": 0.0}, "K": {"Vzz_1e21_V_per_m2": 0.0}, "Gd": {"Vzz_1e21_V_per_m2": 0.0}, "Cl": {"Vzz_1e21_V_per_m2": 1.61, "asymmetry": 0.0, "Vzz_axis": "along ⟨100⟩ (along its bonds to Gd and K)", "isotope": "35Cl", "quadrupole_coupling_size_MHz": 3.18, "highest_NQR_line_MHz": 1.59}}}, "structure": {"cell": {"a": 11.133}, "sites": [["Cs", "8c", 0.25, 0.25, 0.25], ["K", "4a", 0, 0, 0], ["Gd", "4b", 0.5, 0.5, 0.5], ["Cl", "24e", 0.2626, 0, 0]], "relaxed_in": "r²SCAN+rVV10", "starting_structure": "a calculated one from the Alexandria database"}, "ground_state": {"method": "r²SCAN+rVV10", "program": "dft", "energy_above_hull_meV_per_atom": 17, "magnetic_order": "ferromagnetic", "kind_of_order_is_decided_in_this_method": false}, "notes_on_the_results": {"notes": ["Among the atoms of Cl, Vzz lies along 3 different directions.", "By Löwdin's projections, Cl's p orbital along the axis of Vzz holds 1.82 electrons, and the two across it 1.86 each on average. These counts move charge from anions to cations, so they compare only between sites with like neighbours, and to about 0.03 electron. In our tests an imbalance of under 0.2 electron followed the gradient poorly.", "The remaining notes are on the crystal's structure and ground state.", "Another structure of this formula, one from our own calculations in space group P2_1/c, lies 12 meV per atom below the crystal.", "The magnetic order is undecided, since the lowest states are too close to rank with confidence. The spins lie 7.9 Å or more apart and hardly couple, so they would be paramagnetic at all but the lowest temperatures."]}, "run_times": {"this_property": ["r²SCAN+rVV10 single point with electric field gradients (10 atoms, 128 k-points, spin-polarised): 62 s on 4 vCPUs (Intel Xeon).", "r²SCAN+rVV10 single point (10 atoms, 128 k-points, spin-polarised): 49 s on 4 vCPUs (Intel Xeon).", "Together these used 7.4 vCPU-minutes."]}}